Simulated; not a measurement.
{"formula": "BeTe", "space_group": "F-43m", "property": "point defect", "of": {"defect": "interstitial Te"}, "method": {"name": "HSE06 supercell at one k-point, with the atoms held where r²SCAN left them after a search in PBEsol, and corrected for its size", "program": "VASP 6.6.1, with our DFT code for the band gap and the permittivities, and pydefect 0.10.1 for the correction", "known_error": "This sort of defect wasn't checked systematically, but donors' levels deeper than 0.1 eV were 0.3 eV from measured ones on average, and anion vacancies' 0.5 eV."}, "notes": ["Each charge's spin was chosen in PBEsol, at a k-point that splits degenerate levels, so a higher one may be the true one. Only the nearest neighbours are listed, so longer bonds may be left out.", "The remaining notes are on the crystal's structure and ground state.", "The gap in r²SCAN is typically 20 to 30% too narrow, by our tests.", "With spin–orbit coupling a gap in r²SCAN is usually too narrow, so it needn't be nearer the real one than the gap without."], "caution": "Some of these results are doubtful; see the notes after them.", "structure": {"cell": {"a": 5.658}, "sites": [["Be", "4a", 0, 0, 0], ["Te", "4c", 0.25, 0.25, 0.25]], "relaxed_in": "r²SCAN", "starting_structure": "a calculated one from the Materials Project"}, "values": {"host_band_gap_eV": 2.7, "stable_charges": [2, 1, 0], "transition_levels": [{"charges": "+2/+1", "above_valence_band_eV": 0.22, "below_conduction_band_eV": 2.48}, {"charges": "+1/0", "above_valence_band_eV": 0.38, "below_conduction_band_eV": 2.32}]}, "ground_state": {"method": "r²SCAN", "program": "our DFT code", "energy_above_hull_meV_per_atom": 0, "magnetic_order": "none"}, "notes_on_the_results": {"notes": ["Charges from +2 to −2 were calculated, in a supercell of 54 atoms whose images lie 12.0 Å apart. There, at one mean-value k-point, away from Γ, VASP relaxed 20 defect structures with PBEsol, and then, with r²SCAN, the best at each charge that the defect held. A relaxation stops, often at its first step in the second functional, once it is predicted to gain under 4 meV more in the first or 8 meV in the second, and that gain is counted. One that runs out of steps may have up to 50 meV left. The size correction (after Kumagai and Oba) uses a static permittivity of 8.2.", "VASP then ran HSE06 on four of the defect's structures and on the perfect cell, with the atoms held. Those are the states that were stable in r²SCAN or might become so, and the hybrid hasn't tested any other charge. The valence-band top is the perfect cell's highest level, moved by r²SCAN's step from its k-point to the true top, and the gap of 2.7 eV is HSE06's by our DFT code. These values leave out spin–orbit coupling, which narrows the ground state's gap by 0.29 eV.", "As the Fermi level rises through the gap, the defect's charge goes from +2 to +1, then 0. (+2/+1) lies 0.22 eV above the valence-band top and 2.48 eV below the conduction-band bottom. (+1/0) lies 0.38 eV above the valence-band top and 2.32 eV below the conduction-band bottom. No negative state was found to be stable in the gap (though the crossing (0/−2) lies only 0.16 eV inside the conduction band).", "Counting from the valence-band top, the study from r²SCAN's energies, in the same gap, has (+2/+1) at 0.23 eV; (+1/0) at 0.43 eV.", "At a charge of 0, it has 3 Be at 2.25 to 2.66 Å and 1 Te at 2.65 Å, and one Te atom has moved 1.3 Å away from it. At a charge of +1, with one unpaired electron and 61% of the atoms' spin on two Te, it has 3 Be at 2.28 to 2.74 Å and 1 Te at 2.66 Å, and one Te atom has moved 1.4 Å away from it. At a charge of +2, it has 1 Be at 2.23 Å, and one Be atom has moved 1.2 Å away from it.", "That near the valence-band top, and at so high a charge, (+2/+1) may not lie in the gap at all, given the error of the correction for the cell's size.", "The charge +1 is stable by only 0.08 eV, which is within this method's error, so it may not be stable at all. HSE06 often makes so wide a gap too narrow, by a few tenths of an eV or, in the widest, by over 2 eV, so levels may lie further from one edge or both than is given, and one just inside the true gap may be missed."]}, "run_times": {"this_property": ["Our DFT code, r²SCAN single point (2 atoms, 6×6×6 k-mesh): 3 s on 4 vCPUs (Intel Xeon).", "Our DFT code, HSE06 single point (2 atoms, 6×6×6 k-mesh): 4 s on 16 vCPUs (Intel Xeon).", "Our DFT code, r²SCAN single point with band energies (2 atoms, 7×7×7 k-mesh, bands at 4 k-points): 6 s on 4 vCPUs (Intel Xeon).", "Our DFT code, r²SCAN DFPT Γ-point phonons, permittivity and Born charges with their ground state (2 atoms, 6×6×6 k-mesh, 6×6×6 k-mesh for the density and further k-points of its own for the field's response): 9 s on 4 vCPUs (Intel Xeon).", "pydefect, finite-size charge corrections, 21 runs: 2 to 3 s each on 4 vCPUs (AMD EPYC), summing to 44 s.", "Its runs, timed or not, include those on the perfect crystal, and the semilocal search for the defect's structures."]}}